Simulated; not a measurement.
{"fragment": "NH2", "formula": "H2N", "covered_by": "N*, 9 in the cell, or 7.2 a nm²", "face": "tetragonal WSi₂(112)", "about": "Part of a network of reactions for the thermal atomic layer deposition of WSi2 on itself. The slab was cut from the crystal at rev-vdW-DF2's lattice (a = 3.226, c = 7.858 Å), and is 8.4 Å thick, with its lowest 57% of atoms held and Si outermost. In rev-vdW-DF2 it had the lowest surface energy of 19 endings of 9 low-index faces that aren't polar, each in its smallest cell, at chemical potentials midway between those of the film's equilibria with its two neighbouring solids. In rev-vdW-DF2's tests of this slab with Cl, CO and an adatom, a finer k-mesh than the energies' moved an energy of adsorption by up to 0.005 eV (0.3%), a wider cell (where the site was the same) by 0.04 eV (2.4%), and more held layers by 0.09 eV (5.5%), where the percentages are of those energies' mean size. Its outer atoms shift off their symmetric places, in patterns that lie within 0.02 eV a cell of one another. The film is taken to be this form of the crystal, though it may grow in another, or be amorphous.", "method": "Plane-wave PAW DFT in our DFT code. rev-vdW-DF2 made the structures and vibrations, from starts that learned potentials proposed, and r²SCAN+rVV10, optB88-vdW and RPBE are single points on those structures. optB88-vdW is close kin to rev-vdW-DF2, so their agreement shows little. RPBE has no dispersion, so it binds large fragments too weakly, to the slab and to each other. A star marks what is adsorbed. Energies are electronic, with no zero-point energy unless they say so. PET-MAD ran with D3 dispersion. The slab is W24Si60, with its lowest 48 atoms held, in a cell of 1.24 nm² by 25 Å, with a dipole correction. Its k-mesh is 2×2 shifted for structures and 3×3 for energies, which are extrapolated from a Gaussian smearing of 0.2 eV. Each energy had a search for lower electronic states. rev-vdW-DF2's also tested for a magnet, and the other methods have spin only where it found one. In a bond or a structure the slab's atoms are marked (s) and the layer's (l), and z is from the slab's highest atom under the layer alone. Atoms count as bonded within 1.22 times the sum of their covalent radii plus 0.1 Å, and hollows of different stacking aren't told apart. Wavenumbers are with the slab held still, so by the reduced mass the stretch of a bond to one of its atoms is too low, by up to about half where that atom is much the lighter. The layer is held still too, so the stretch of a heavy atom's bond to one of its light atoms can be several times too low. The layer's copies are spectators, and whatever the equation names is added to them. Every structure has that same count, which stay whole on the slab but are arranged anew, and its energy is taken against the layer alone, as its own search arranged it, which needn't be the lowest way. What is added can squeeze the spectators into the rest of a small cell, which can cost more than on a wide face at this coverage. Only a metal atom that is added, bare or in a complex, may bond to spectators, and not if one of its ligands is their like. Any other bond to one counts as another species, and so as another step. Whether such a layer would form, or last at a process's temperature, isn't tested here.", "the_layer_alone_in_rev-vdW-DF2": {"copies_by_their_bonds": {"N to 2 Si and 1 W": 7, "N to 3 Si": 2}, "it_rebuilds_the_face": "It moves atoms of the slab by up to about 1.2 Å."}, "known_errors": ["Against 9 binding energies of H, O and small molecules on Ru, Rh and Ir, derived from measurements, the mean absolute error was 0.33 eV (29% of the mean size) in rev-vdW-DF2, 0.49 (43%) in r²SCAN+rVV10, 0.33 (29%) in optB88-vdW and 0.29 (25%) in RPBE. In rev-vdW-DF2, all of them were too strong. RPBE's error is mostly that of NH₃ and two alkanes, which it binds too weakly or not at all. In rev-vdW-DF2, 7 differences between them of over 0.2 eV (0.61 on average) were 25% off, and 100% had the right sign. So rev-vdW-DF2 missed our pass mark (0.2 eV and 25%, with differences under 50% off and 85% right in sign). Trends between faces are barely tested. No measured case had a halogen, a precursor or a large ligand, or was on Mo or a compound.", "That check is of clean faces. Among spectators only two values were checked, water's binding among O on Ru and CO's barrier to burning among O on Rh (with 0.44 of a layer, against the measured 0.5), and the mean absolute error was 0.18 eV (20% of the mean size) in rev-vdW-DF2, 0.33 (37%) in r²SCAN+rVV10, 0.18 (21%) in optB88-vdW and 0.27 (30%) in RPBE. These are too few for a pass.", "A lower arrangement may exist. A fragment that is no step's reactant has seldom had such a start.", "Of 161 random states and tops on covered faces, a search twice as long from another seed found one lower by over 0.1 eV for 29 (18%), by 1.12 eV at most, and only a higher one for 25. It found one for 1 of the 2 that had none.", "In 14 random cases with no spin in the narrower cells, VASP's r²SCAN+rVV10 gave the saddles' heights over their two ends within 0.008 eV of this program's on average (1.0% of their mean size), and 0.04 eV at worst."], "search": "The learned potential PET-MAD relaxed 124 starts, and then 64 changes to the lowest. Some were set aside, as it bonded to a spectator (3 starts); one of the slab's atoms left its site (1 start). Another learned potential relaxed the lowest again. DFT relaxed 2 of the proposed structures.", "reaction": "NH3(g) → NH2* + 0.5 H2(g)", "its_energy_eV": {"covered": {"rev-vdW-DF2": -1.16, "r²SCAN+rVV10": -1.29, "optB88-vdW": -1.22, "RPBE": -0.81, "range": "0.48 eV, 43% of their mean size (0.13 eV without RPBE)", "signs": "agree"}, "clean": {"rev-vdW-DF2": -1.07, "r²SCAN+rVV10": -1.18, "optB88-vdW": -1.11, "RPBE": -0.77}}, "rise_from_the_clean_face_eV": {"rev-vdW-DF2": -0.09, "r²SCAN+rVV10": -0.11, "optB88-vdW": -0.11, "RPBE": -0.04, "range": "0.07 eV, of values near zero (0.02 eV without RPBE)", "signs": "agree"}, "in_rev-vdW-DF2": {"bonded": "N to 1 Si", "bonded_on_the_clean_face": "N to 1 Si", "bonds_to_the_slab_Å": {"N1–Si(s)": [1.7]}, "own_bonds_Å": {"N1–H2": 1.02, "N1–H3": 1.02}, "bader_charge_e": -0.75, "bader_charges_e": {"N1": -1.53, "H2": 0.4, "H3": 0.38}, "work_function_eV": {"the_layer_alone": 4.98, "with_it": 4.77}, "to_the_nearest_spectators_Å": ["H2–N(l) 2.57", "N1–N(l) 2.85", "N1–N(l) 2.99"], "structure_Å": "N1 0.00 0.00 1.84; H2 1.01 -0.04 1.98; H3 -0.54 -0.13 2.69; Si(s) -0.62 -0.24 0.28; N(l) 2.61 0.29 0.00; N(l) -2.35 0.34 0.26; N(l) -0.85 -1.97 -0.24"}, "notes_on_the_results": {"doubts": ["NH2*, with the layer, moves an atom of the slab by about 1.39 Å, so it doesn't simply lie on the face as that was cut."]}, "run_times": ["a search for a fragment's layers with the learned potential PET-MAD (102 atoms): 2,433 s on 16 vCPUs (AMD EPYC).", "anneals by molecular dynamics, and relaxations with a learned potential, and not DFT (93 atoms): 105 s on one shared H100.", "relaxations with a learned potential, and not DFT, 2 runs (93 to 96 atoms): 1 to 2 s each on one shared H100.", "rev-vdW-DF2 relaxation of a slab in our DFT code, 7 runs (93 to 96 atoms): 61 to 132 s each on 16 vCPUs (AMD EPYC).", "rev-vdW-DF2 single point on a slab in our DFT code, with a search for lower electronic states, 4 runs (93 to 96 atoms): 45 to 231 s each on 16 vCPUs (AMD EPYC, Intel Xeon).", "a search for a fragment's poses with the learned potential PET-MAD (87 atoms): 119 s on 16 vCPUs (AMD EPYC).", "a search for a fragment's poses among spectators with the learned potential PET-MAD (96 atoms): 806 s on 16 vCPUs (Intel Xeon).", "r²SCAN+rVV10 single point on a slab in our DFT code, with a search for lower electronic states, 2 runs (93 to 96 atoms): 95 to 268 s each on 16 vCPUs (AMD EPYC, Intel Xeon).", "optB88-vdW single point on a slab in our DFT code, with a search for lower electronic states, 2 runs (93 to 96 atoms): 130 to 157 s each on 16 vCPUs (Intel Xeon).", "RPBE single point on a slab in our DFT code, with a search for lower electronic states, 2 runs (93 to 96 atoms): 27 to 30 s each on 16 vCPUs (AMD EPYC).", "rev-vdW-DF2 force constants of an adsorbate by finite differences in our DFT code (96 atoms): 206 s on 16 vCPUs (AMD EPYC)."]}